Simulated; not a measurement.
{"formula": "Ba2BiIrO6", "space_group": "Fm-3m", "property": "vacancy", "of": {"defect": "Bi vacancy", "charge": 0}, "method": {"name": "r²SCAN supercell, relaxed in a fixed cell", "program": "dft", "known_error": "In 25 pure metals the vacancy's energy was 0.3 eV from the measured one on average and up to 1.1 eV off; no alloy or metallic compound was checked, and of magnetic compounds only two oxides, whose O vacancies were 0.3 and 0.9 eV too high."}, "notes": ["The values leave out spin–orbit coupling.", "The remaining notes are on the crystal's structure and ground state.", "Without a U, r²SCAN can turn an insulating oxide or halide with moments into a metal.", "The magnetic orders were compared without spin–orbit coupling, which is strong on Ir, and can change which is lowest.", "r²SCAN can give a metal moments that are too large, or that the real one lacks, and can choose the wrong order."], "caution": "The crystal's structure or ground state is in some doubt; see the notes after the results.", "structure": {"cell": {"a": 8.498}, "sites": [["Ba", "8c", 0.25, 0.25, 0.25], ["Bi", "4a", 0, 0, 0], ["Ir", "4b", 0.5, 0.5, 0.5], ["O", "24e", 0.2683, 0, 0]], "relaxed_in": "r²SCAN", "starting_structure": "a calculated one from the Materials Project"}, "values": {"formation_energy_with_its_atom_put_in_its_element_eV": null, "element_as": null, "change_of_net_moment_muB": null}, "ground_state": {"method": "r²SCAN", "program": "dft", "energy_above_hull_meV_per_atom": 26, "magnetic_order": "ferromagnetic"}, "notes_on_the_results": {"notes": ["Its energy isn't settled. The crystal itself has a lower form, into which the defect lets it relax. With the atom put back, the supercell of 60 atoms relaxes to 6 meV per atom under the crystal, or 0.37 eV in all. There O has moved furthest, by 0.31 Å, and to within 0.1 Å the space group is C2/m. In a metal, so small a gain may come from the sampling of k-points. In a supercell of 60 atoms that repeats every 10.4 Å, the calculation gave 1.16 eV for the vacancy, against rhombohedral Bi (space group R-3m). The vacancy is set against the supercell relaxed without it, which lies 0.37 eV under the undistorted crystal. The cell's net moment changed by +3.00 μB. A lone vacancy's energy in this crystal may be very different, so nothing here counts as a value. A learned potential (PET-OMat) finds the crystal itself ready to distort, as DFT does, so DFT started from the undistorted crystal. Other minima weren't looked for, and one may be lower.", "The remaining notes are on the crystal's structure and ground state.", "Another structure of this formula, one from the Materials Project in space group P-1, lies 5 meV per atom below the crystal.", "The Ir ions lie on a symmetry axis and, by a rough count from the net moment, may have their d level partly filled. Uniform strains that split it led to no clearly lower state, but no run started from a Jahn–Teller distortion that alternates from ion to ion. So r²SCAN could have missed a gap that needs such a distortion, or an order of the orbitals or charges.", "Spin–orbit coupling takes the ground state's density of states at the Fermi level from 0.41 to 0.18 per eV per atom."]}, "run_times": {"this_property": ["The learned potential PET-OMat, relaxations of a supercell with a vacancy (59 atoms, 1 defect position): 72 s on 16 vCPUs (Intel Xeon).", "r²SCAN relaxation in a fixed cell, 2 runs (3×3×3 k-mesh, spin-polarised): 2.8 min (59 atoms, 9 steps) and 3.3 min (60 atoms, 16 steps) on 16 vCPUs (Intel Xeon).", "r²SCAN single point, 2 runs (10 atoms, spin-polarised): 32 s (162 k-points) and 1.9 min (1,080 k-points) on 4 vCPUs (Intel Xeon).", "r²SCAN single point, 2 runs (180 k-points, spin-polarised): 3.0 min (60 atoms) and 5.9 min (59 atoms) on 16 vCPUs (Intel Xeon).", "Together these used 4.5 vCPU-hours.", "Its runs, timed or not, include those on the perfect crystal, but not any shared ones behind its element's energy."]}}